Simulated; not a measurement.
{"material": "amorphous Ta₈₄Al₁₆ oxide", "nominal_atomic_percent": {"Al": 4.79, "O": 70.06, "Ta": 25.15}, "how_its_cells_were_made": "The learned potential PET-MAD-S 1.6 cooled 6 melts of about 100 atoms (starting temperature 4300 to 4400 K) at 94 to 97 K/ps, with its pressure corrected to DFT's, to 45% of their starting temperature, and then to 300 K in a few ps. VASP, in r²SCAN+rVV10 without spin, then relaxed each glass's atoms and volume at 0 K. Springs kept the hot anions from pairing. So fast a quench leaves more disorder than a real glass has, and the composition may really crystallise or unmix.", "cell": "Number 1 of 6. One cell's values scatter about the glass's.", "atoms_in_the_cell": {"Al": 5, "O": 70, "Ta": 25}, "structure": {"method": "A learned potential's quench, last relaxed in r²SCAN+rVV10 by our DFT code.", "cubic_cell_side_angstrom": 11.162, "positions_angstrom": {"Al": [[9.89, 0.01, 1.05], [6.71, 10.46, 1.3], [0.44, 2.05, 6.78], [1.55, 10.09, 2.34], [8.23, 4.38, 4.54]], "O": [[7.81, 9.27, 8.93], [1.06, 8.6, 1.55], [7.33, 2.51, 2.41], [7.83, 5.36, 8.43], [7.31, 5.03, 3.13], [2.54, 9.47, 6.86], [2.78, 3.82, 10.04], [5.77, 4.53, 11.09], [2.58, 7.0, 8.39], [0.97, 0.55, 6.07], [2.81, 0.56, 10.3], [9.08, 5.96, 4.65], [5.22, 4.84, 7.42], [7.61, 0.14, 4.46], [10.27, 8.41, 4.92], [4.51, 2.21, 8.06], [6.21, 1.35, 6.0], [9.7, 3.62, 9.45], [5.14, 1.25, 3.44], [0.32, 3.31, 3.16], [1.48, 2.08, 8.21], [0.7, 5.77, 2.76], [0.66, 6.73, 0.03], [7.5, 6.08, 0.62], [4.37, 9.67, 9.18], [3.18, 10.3, 1.75], [5.05, 3.67, 2.09], [9.78, 0.87, 10.66], [1.03, 3.36, 5.78], [3.89, 0.62, 5.6], [2.06, 9.03, 10.28], [10.0, 1.72, 1.9], [1.46, 9.9, 4.02], [9.08, 2.88, 4.35], [2.92, 4.39, 3.84], [4.68, 2.31, 10.6], [7.44, 4.03, 6.12], [5.92, 9.96, 6.45], [4.48, 8.54, 0.71], [0.59, 0.15, 1.54], [8.76, 7.55, 2.4], [7.71, 8.77, 4.55], [0.86, 6.15, 5.35], [6.63, 6.49, 5.44], [10.02, 0.01, 3.91], [2.95, 7.57, 2.92], [0.5, 2.84, 0.3], [9.9, 2.31, 7.1], [9.94, 9.41, 0.72], [4.76, 3.31, 5.04], [0.09, 7.79, 7.44], [5.9, 7.65, 8.13], [7.55, 2.41, 10.97], [4.11, 9.66, 4.38], [2.82, 2.85, 1.51], [2.34, 1.5, 3.42], [5.79, 7.38, 2.93], [8.22, 0.03, 1.73], [11.12, 9.44, 9.17], [9.61, 7.66, 10.12], [7.12, 8.96, 0.46], [6.46, 0.21, 8.95], [8.77, 7.44, 7.12], [5.91, 10.08, 2.82], [5.44, 11.1, 0.22], [3.16, 5.66, 0.91], [10.01, 5.04, 6.89], [8.99, 4.06, 1.03], [7.09, 2.82, 8.27], [9.43, 10.14, 6.89]], "Ta": [[8.39, 7.67, 0.57], [1.2, 4.53, 4.38], [6.29, 1.87, 9.72], [1.77, 6.71, 1.67], [1.01, 2.06, 2.01], [4.45, 8.71, 2.62], [5.69, 2.99, 6.61], [9.8, 2.7, 11.07], [4.0, 4.06, 0.38], [7.13, 4.18, 1.34], [2.37, 10.69, 5.43], [8.91, 3.77, 7.73], [6.55, 6.1, 7.31], [0.19, 8.53, 10.92], [9.18, 9.95, 5.02], [7.43, 7.08, 3.8], [9.46, 8.75, 8.27], [6.01, 9.58, 8.24], [10.36, 6.75, 5.97], [1.77, 8.51, 8.29], [8.58, 1.43, 3.29], [3.94, 2.69, 3.35], [5.55, 11.04, 4.74], [2.98, 2.14, 9.24], [3.83, 10.17, 10.99]]}}, "density": {"method": "The volume that VASP's r²SCAN+rVV10 gave after the learned potential's quench.", "known_error": "It was 4% from the measured density (root mean square) in 45 oxide glasses and dense films.", "g_per_cm3": 6.9}, "thermal_conductivity": {"method": "Calculated by the harmonic theory of Allen and Feldman, in r²SCAN+rVV10 without spin, by our plane-wave PAW DFT code. That relaxed the cell's atoms again at its volume, to 0.003 eV/Å, and found its force constants by perturbation theory, at 500 eV and Γ. They were interpolated to 4×4×4 wavevectors, with the long-ranged forces of the Born charges. A mode's diffusivity sums its couplings to the others by the heat flux, and we gave that sum's delta function a Gaussian's standard deviation of 1.2 meV, which is four spacings of the lower half of the modes. The modes have Bose–Einstein statistics, and the structure is frozen at every temperature. Anharmonicity, the long free paths of sound waves, any electrons' heat and a film's interfaces are left out.", "known_error": "It usually reads low, and it failed its check on films. For about 55 bulk oxide glasses at room temperature, it gave a median 0.8 of the measured value, and 0.65 to 1.1 for eight in ten. About a quarter of those were measured as diffusivities, which we multiplied by our own heat capacities. For 19 oxide and nitride films the median was 0.8 too, but that range was 0.5 to 1.6, and it predicted the changes between one laboratory's films no better than assuming none. In–Zn and In–Ga–Zn oxides read 0.45 to 0.75, and no oxide of Hf or Zr could be checked. Other temperatures are nearly unchecked, and the cold values can be much lower still, as Si₃N₄'s was at 100 K.", "at_300_k_w_per_m_k": 0.613, "along_x_y_and_z_at_300_k_w_per_m_k": [0.597, 0.634, 0.61], "by_temperature_w_per_m_k": {"100 K": 0.319, "150 K": 0.426, "200 K": 0.506, "250 K": 0.567, "300 K": 0.613, "400 K": 0.675, "500 K": 0.713, "600 K": 0.736}}, "dielectric_response": {"method": "Perturbation theory in r²SCAN+rVV10 by our DFT code, on a shifted 2×2×2 mesh, with the ions' part from the harmonic modes at Γ. One soft mode can dominate that part in a cell.", "known_error": "These weren't themselves checked against measurements. In 356 oxide cells both constants were a median 2% above those of a method in VASP, whose static constant erred by about 25% against measured oxides. That one was 1.6 to 1.8 times too high for five of nine films with much La or Zr, and only 0.4 to 0.6 of the four highest measured constants, those of Nb₂O₅, SrTa₂O₆, LaLuO₃ and a bismuth borate.", "electronic_dielectric_constant": 3.94, "static_dielectric_constant": 17.4, "mean_born_charges_e": {"Al": 3.15, "O": -2.33, "Ta": 5.89}}, "run_times": ["r²SCAN+rVV10 relaxation, perturbation theory with a field and Allen–Feldman sums in our DFT code (100 atoms): 572 s on 16 vCPUs (AMD EPYC)."]}